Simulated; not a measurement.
{"material": "amorphous Sn₇₄Ga₁₈Zn₈ oxide", "family": "amorphous oxide semiconductors", "design": {"base": "Sn", "second": "Zn", "second_percent": 8, "third": "Ga", "third_percent": 18, "fourth": null, "fourth_percent": 0}, "nominal_atomic_percent": {"Ga": 6.36, "O": 64.66, "Sn": 26.15, "Zn": 2.83}, "method": "One cell of this glass, which learned potentials quenched from the melt and DFT then relaxed. One cell's values scatter about the glass's. Springs kept the hot anions from pairing. So fast a quench leaves more disorder than a real glass has, and the composition may really crystallise or unmix. VASP then calculated the cells in r²SCAN+rVV10 at one k-point, without spin. A cell counts as relaxed if no force is over 0.15 eV/Å. A learned potential proposes how the ions follow a strain or a field, and directions in which it slides are pinned. That can leave one cell's modulus a fifth too high. The moduli are Voigt's averages, an upper bound. Neighbours are counted within 1.32 times the cation's usual distance to its three nearest anions, and their means are over the cations. The mean bond length averages each kind of bond's median. The formation energy is from the elements' crystals and molecules, whose runs had their own cutoff and k-meshes, with no correction. The electrons' responses are plain r²SCAN's. ε∞ is from our DFT code, by perturbation theory on a 3×3×3 mesh, with the cells as VASP had relaxed them. The ions' part of κ is VASP's, with Born charges from a finite field at one k-point. The spectrum is VASP's, of independent electrons on a 3×3×3 mesh, with the empty bands raised by HSE06's shift. Tauc's line is fitted where α is 30,000 to 200,000 per cm, and no gap is given where it ends well below the cells' lowest transitions. The index is at 633 nm, from our DFT code's ε∞, with that spectrum's dispersion.", "check_against_measurements": {"summary": "Against measurements on dense films and bulk glasses of oxides and oxynitrides, this method's mean error, and its root-mean-square error in a change, were: density 1% low and 5% (45 cases); Young's modulus 18% low and 21% (29 cases); index 1% high and 3% (34 cases); dielectric constant κ 3% low and 37% (76 cases); Tauc gap 13% low and 23% (31 cases, and 1 with no value). Over amorphous materials of all sorts, they were 1% high and 2% for 50 bond lengths, and 1% high and 13% for 53 coordination numbers. No formation energy or thermal conductivity was compared. Those cases had ε∞ from VASP's finite field at one k-point, so the index and κ with our DFT code's ε∞ haven't been compared with measurements.", "properties": {"density": {"bar": "met", "least_change_taken_as_resolved": "12%"}, "Young's modulus": {"bar": "missed, with an error in a change of 21% (23% among films), against a bar of 11% and 64% for predicting no change", "least_change_taken_as_resolved": "26%"}, "refractive index": {"bar": "missed, with an error in a change of 4.1% among films, against a bar of 3.5% and 19% for predicting no change", "least_change_taken_as_resolved": "7%"}, "dielectric constant κ": {"bar": "missed, with an error in a change of 37% (45% among films), against a bar of 15% and 90% for predicting no change", "least_change_taken_as_resolved": "57%"}, "mean bond length": {"bar": "missed, with an error in a change of 2.7% among films, against a bar of 2% and 22% for predicting no change", "least_change_taken_as_resolved": "4%"}, "mean coordination number": {"bar": "missed, with an error in a change of 13% (15% among films), against a bar of 10% and 69% for predicting no change", "least_change_taken_as_resolved": "17%"}}}, "atoms_in_the_cell": {"Ga": 6, "O": 64, "Sn": 26, "Zn": 3}, "density_g_per_cm3": 6.58, "youngs_modulus_gpa": 141.145, "mean_coordination": 5.714, "mean_bond_length_angstrom": 2.044, "formation_energy_ev_per_atom": -1.771, "static_dielectric_constant": 16.548, "refractive_index": 2.179, "bulk_modulus_gpa": 142.279, "shear_modulus_gpa": 52.877, "electronic_dielectric_constant": 4.438, "hse06_gap_between_levels_at_gamma_ev": 1.953, "failures": [], "structure_from_the_learned_potential": {"cubic_cell_side_angstrom": 10.628, "positions_angstrom": {"Ga": [[6.476, 2.013, 6.887], [2.06, 9.109, 0.533], [0.133, 2.497, 9.874], [4.99, 6.294, 7.973], [3.394, 4.725, 10.537], [3.014, 4.755, 3.608]], "O": [[0.331, 9.856, 0.808], [5.123, 1.833, 8.36], [2.185, 4.216, 5.226], [9.358, 9.385, 7.544], [8.082, 4.627, 5.577], [2.56, 6.542, 4.253], [7.995, 1.382, 5.66], [2.825, 1.57, 5.153], [1.659, 4.519, 2.391], [3.068, 9.958, 1.846], [1.666, 5.281, 10.599], [9.154, 7.488, 5.604], [1.938, 2.499, 7.713], [1.854, 1.983, 10.367], [0.264, 5.439, 7.003], [1.56, 8.066, 6.494], [7.113, 3.702, 7.943], [4.132, 0.435, 10.242], [7.065, 4.566, 0.153], [10.059, 4.056, 9.107], [6.095, 1.015, 3.22], [9.743, 5.802, 3.172], [7.583, 3.571, 2.624], [9.926, 2.718, 0.921], [8.714, 6.344, 8.3], [9.874, 6.05, 0.193], [4.473, 4.805, 8.967], [3.342, 8.088, 10.203], [10.519, 2.811, 4.246], [4.14, 3.078, 0.189], [6.899, 9.023, 5.682], [1.24, 9.273, 4.07], [6.33, 9.338, 8.183], [9.554, 8.397, 2.293], [3.876, 9.312, 4.852], [4.189, 7.884, 7.434], [4.584, 5.668, 1.014], [3.67, 2.529, 2.762], [5.655, 3.13, 5.588], [2.39, 6.277, 8.219], [9.409, 9.956, 4.514], [8.313, 0.144, 0.085], [1.294, 1.125, 2.458], [7.199, 8.929, 3.16], [4.273, 5.525, 6.322], [6.06, 6.947, 9.511], [5.5, 0.654, 5.836], [7.141, 6.946, 1.357], [4.867, 4.673, 3.611], [10.185, 0.955, 8.978], [6.901, 6.091, 3.804], [1.733, 10.051, 9.362], [8.549, 8.359, 10.102], [8.697, 0.6, 2.598], [4.691, 7.775, 2.485], [1.727, 7.639, 1.797], [9.997, 2.771, 6.817], [0.588, 7.898, 9.224], [6.052, 9.44, 0.468], [3.33, 10.259, 7.401], [7.554, 1.076, 8.167], [0.515, 0.316, 6.294], [6.509, 6.519, 6.83], [6.542, 1.934, 0.125]], "Sn": [[3.027, 8.336, 3.317], [6.242, 5.087, 2.098], [7.946, 6.353, 10.202], [7.887, 9.17, 1.274], [8.1, 2.042, 1.347], [8.995, 4.446, 7.335], [2.993, 1.187, 8.731], [5.064, 9.445, 6.507], [10.584, 8.964, 5.767], [0.535, 6.054, 1.717], [4.668, 1.852, 4.348], [0.494, 5.859, 9.041], [10.12, 9.644, 9.628], [9.302, 0.93, 7.143], [5.813, 3.422, 9.557], [1.177, 2.56, 5.824], [2.47, 8.421, 8.345], [8.46, 7.34, 3.682], [5.051, 7.66, 0.556], [10.582, 10.291, 2.781], [6.027, 5.102, 5.379], [3.135, 1.349, 1.26], [6.295, 0.222, 9.602], [2.225, 5.976, 6.223], [7.41, 10.609, 4.326], [7.786, 8.01, 7.242]], "Zn": [[9.038, 4.017, 4.017], [0.602, 2.875, 2.471], [2.412, 10.404, 5.548]]}}, "structure_relaxed_by_dft": {"cubic_cell_side_angstrom": 10.604, "positions_angstrom": {"Ga": [[6.455, 2.017, 6.876], [2.063, 9.1, 0.53], [0.148, 2.504, 9.843], [4.978, 6.269, 7.96], [3.374, 4.708, 10.528], [3.005, 4.699, 3.584]], "O": [[0.326, 9.834, 0.808], [5.088, 1.852, 8.331], [2.187, 4.18, 5.219], [9.34, 9.364, 7.524], [8.055, 4.619, 5.552], [2.54, 6.511, 4.232], [7.979, 1.385, 5.65], [2.816, 1.543, 5.151], [1.645, 4.502, 2.364], [3.093, 9.941, 1.844], [1.651, 5.279, 10.566], [9.145, 7.459, 5.599], [1.916, 2.502, 7.714], [1.875, 2.0, 10.348], [0.256, 5.445, 6.958], [1.567, 8.062, 6.472], [7.096, 3.699, 7.925], [4.141, 0.432, 10.219], [7.054, 4.547, 0.153], [10.042, 4.061, 9.075], [6.071, 1.031, 3.206], [9.717, 5.786, 3.162], [7.564, 3.574, 2.617], [9.895, 2.729, 0.908], [8.699, 6.332, 8.275], [9.85, 6.048, 0.189], [4.447, 4.782, 8.952], [3.331, 8.063, 10.168], [10.492, 2.801, 4.241], [4.163, 3.078, 0.248], [6.898, 9.003, 5.667], [1.234, 9.238, 4.058], [6.322, 9.316, 8.165], [9.541, 8.367, 2.288], [3.887, 9.274, 4.835], [4.188, 7.866, 7.422], [4.572, 5.655, 1.021], [3.627, 2.551, 2.784], [5.632, 3.13, 5.577], [2.383, 6.256, 8.188], [9.376, 9.917, 4.506], [8.298, 0.136, 0.118], [1.296, 1.119, 2.441], [7.179, 8.923, 3.151], [4.262, 5.509, 6.303], [6.049, 6.916, 9.494], [5.495, 0.649, 5.82], [7.144, 6.929, 1.358], [4.866, 4.651, 3.6], [10.154, 0.953, 8.967], [6.869, 6.103, 3.796], [1.736, 10.036, 9.334], [8.527, 8.338, 10.057], [8.696, 0.65, 2.636], [4.696, 7.746, 2.487], [1.731, 7.623, 1.786], [9.964, 2.767, 6.809], [0.576, 7.888, 9.174], [6.034, 9.406, 0.467], [3.34, 10.242, 7.385], [7.528, 1.066, 8.168], [0.504, 0.328, 6.271], [6.499, 6.507, 6.81], [6.534, 1.927, 0.119]], "Sn": [[3.027, 8.306, 3.309], [6.226, 5.082, 2.096], [7.931, 6.324, 10.176], [7.866, 9.115, 1.265], [8.079, 2.042, 1.351], [8.973, 4.447, 7.303], [2.994, 1.186, 8.705], [5.06, 9.416, 6.489], [10.56, 8.947, 5.757], [0.527, 6.047, 1.714], [4.649, 1.858, 4.349], [0.488, 5.856, 9.008], [10.095, 9.624, 9.61], [9.272, 0.928, 7.136], [5.796, 3.414, 9.539], [1.168, 2.536, 5.816], [2.468, 8.404, 8.318], [8.441, 7.326, 3.686], [5.027, 7.638, 0.553], [10.554, 10.271, 2.774], [6.012, 5.098, 5.363], [3.143, 1.354, 1.263], [6.276, 0.211, 9.593], [2.217, 5.95, 6.195], [7.387, 10.596, 4.314], [7.774, 7.993, 7.232]], "Zn": [[9.019, 4.003, 4.006], [0.582, 2.867, 2.458], [2.406, 10.348, 5.535]]}}, "run_times": ["r²SCAN response to a field in our DFT code, 4 runs (99 to 102 atoms): 25 to 30 s each on one H100."]}